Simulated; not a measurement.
{"formula": "AgZn(SO4)2", "space_group": "C2/m", "property": "lattice thermal conductivity", "of": {"temperature_K": 300}, "method": {"name": "harmonic phonons by finite displacements in r²SCAN", "program": "Our DFT code for the forces and phonopy 4.13 for the interpolation, with our own scripts for the force constants and sums", "known_error": "In our tests of r²SCAN, 11 of 136 crystals with a measured structure had an imaginary mode, and in 7 crystals whose lowest mode was at 20i to 73i cm⁻¹, VASP's lay within 9 cm⁻¹ of it."}, "notes": ["Its magnetic state has less symmetry than its space group, as has any distortion that comes with it, which can split modes, and where it makes two kinds of one named point, the softer is listed.", "Wavevectors q are in the reciprocal axes of the conventional cell.", "The remaining notes are on the crystal's structure and ground state.", "r²SCAN can choose the wrong magnetic order, or give one to a crystal that really has none."], "caution": "Some of these results are doubtful; see the notes after them.", "structure": {"cell": {"a": 8.066, "b": 5.295, "c": 6.884, "beta": 92.79}, "sites": [["Ag", "2a", 0, 0, 0], ["Zn", "2c", 0, 0, 0.5], ["S", "4i", 0.3478, 0, 0.2678], ["O", "4i", 0.2392, 0, 0.4307], ["O", "4i", 0.2575, 0, 0.075], ["O", "8j", 0.0443, 0.2711, 0.7226]], "relaxed_in": "r²SCAN", "starting_structure": "a calculated one, made by putting other elements into a structure from the Materials Project or the Crystallography Open Database and relaxing it with the learned potential PET-OMat"}, "values": {"conductivity_W_per_m_K": null}, "ground_state": {"method": "r²SCAN", "program": "our DFT code", "energy_above_hull_meV_per_atom": 7, "magnetic_order": "antiferromagnetic"}, "notes_on_the_results": {"notes": ["No conductivity was calculated, since the Boltzmann equation needs every phonon to be real.", "With so small a gap the electrons are smeared by 0.15 eV, as a metal's are, which can put some of them across it.", "There are imaginary modes at 3 of the 8 wavevectors that were calculated. The lowest calculated mode is 88i cm⁻¹ at the zone-boundary point q = (1, 0, 0). It has 96% of its kinetic energy on O. O moves furthest. So the crystal would distort at 0 K, unless zero-point motion prevents it. Heat can make such a structure stable, which harmonic phonons can't show.", "The remaining notes are on the crystal's structure and ground state.", "Without a U, the gap in r²SCAN of a compound with moments on an open d shell can be several times too narrow."]}, "run_times": {"this_property": ["Our DFT code, r²SCAN single point, 178 runs (spin-polarised): from 29 s (24 atoms, 240 k-points) to 2.0 min (48 atoms, 120 k-points) on 16 vCPUs, summing to 3.7 h.", "phonopy, phonon spectrum and thermal properties from given force constants (12 atoms): 2 s on 4 vCPUs (Intel Xeon).", "phonopy, phonon density of states from given force constants (12 atoms): 2 s on 4 vCPUs (Intel Xeon).", "Together these used 59 vCPU-hours."]}}